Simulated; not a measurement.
{"formula": "Y2Cr2C3", "space_group": "C2/m", "property": "orbital make-up of the electronic states", "method": {"name": "r²SCAN, with Löwdin's projections of the states", "program": "our DFT code", "known_error": "In our tests on 61 crystals, our DFT code and VASP agreed within 0.05 eV on a centre and 1 point on a share nine times in ten, but another choice of orbitals often changes a share by 10 to 60% of itself, and typically moves a centre by 0.1 eV, or by 0.3 for an early metal's d and 0.7 for a metal's p."}, "notes": ["Our DFT code projects the states on free atoms' orbitals, made orthogonal by Löwdin's method, and our own script averages over energy, so counts and shares are approximate.", "A shell's centre is the mean energy of the middle 80% of its filled states, over all its element's atoms, and its marks are the means around their 10% and 90% points. Its count includes its share of the bonds, so a formally empty shell has one too.", "Energies are from the Fermi level, and states are counted down to −17 eV. A shell may have gaps between its marks, so its centre is a mean and needn't be a level. Weight in a distant band can pull a mark far out, and the centre too.", "Densities of states are of both spins, and are converged to about 5%, except beside narrow peaks and in dips. Those at the Fermi level are averaged over about 0.1 eV, so beside a steep edge they take in its tail.", "The rest of the states lies in shells that aren't named, such as most elements' outer s, or in no orbital, as between the atoms. Most metals' empty p shells aren't projected on, so their neighbours' counts and shares take in part of that weight.", "The d shell of Y is wide enough to take in part of the neighbours' states, so its weight in the filled states and at the Fermi level can be too high.", "The remaining notes are on the crystal's structure and ground state.", "A crystal with this formula and space group has been made, but this one began from another, predicted structure, and needn't have the same arrangement of atoms.", "r²SCAN puts the magnetic metals Cr, Fe and Co too low in energy beside many of their compounds, so one that has been made can seem unstable, most of all where that element is among its competing phases.", "r²SCAN can give a metal moments that are too large, or that the real one lacks, and can choose the wrong order."], "caution": "The crystal's structure or ground state is in some doubt; see the notes after the results.", "structure": {"cell": {"a": 11.352, "b": 3.356, "c": 5.562, "beta": 113.81}, "sites": [["Y", "4i", 0.3942, 0, 0.1718], ["Cr", "4i", 0.1623, 0, 0.325], ["C", "2a", 0, 0, 0], ["C", "4i", 0.2477, 0, 0.7123]], "relaxed_in": "r²SCAN", "starting_structure": "a guess, made by putting other elements into a structure that a learned potential had relaxed, and scaling its cell"}, "values": {"filled_shells": {"Y 4d": {"electrons_per_atom": 2.0, "centre_eV": null, "lower_mark_eV": null, "upper_mark_eV": -0.5}, "Cr 3d": {"electrons_per_atom": 4.9, "centre_eV": -2.59, "lower_mark_eV": -6.0, "upper_mark_eV": -0.6}, "C 2p": {"electrons_per_atom": 3.3, "centre_eV": -3.23, "lower_mark_eV": -4.8, "upper_mark_eV": -1.7}}, "states_at_the_fermi_level_per_eV_per_atom": 0.33, "mean_states_per_eV_per_atom_in_ranges_from_the_fermi_level": {"−1.5 to 0 eV": 0.54, "−0.3 to 0 eV": 0.39, "0 to 0.3 eV": 0.46, "0 to 1.5 eV": 0.49}, "shares_at_the_fermi_level_percent": {"Cr 3d": 49, "Y 4d": 31, "C 2p": 11, "the rest": 9}, "states_at_the_fermi_level_per_eV_per_atom_of_its_element": {"Y 4d": 0.36, "Cr 3d": 0.56, "C 2p": 0.082}}, "ground_state": {"method": "r²SCAN", "program": "our DFT code", "energy_above_hull_meV_per_atom": 27, "magnetic_order": "antiferromagnetic"}, "notes_on_the_results": {"notes": ["Part of Y 4d lies far down, among the s bands, which pull its lower mark down to −9.6 eV, and can pull its centre too, which comes out at −3.08 eV, so neither is given as a value.", "Within 1.5 eV of the Fermi level the density of states, per eV and atom and averaged over about 0.1 eV, is highest (0.76) at −1.40 eV. It stays above half of that from −1.58 to −0.12 eV, which reaches beyond those 1.5 eV. Within 1.5 eV of the Fermi level it is lowest (0.33) at the Fermi level.", "The remaining notes are on the crystal's structure and ground state.", "The crystal lies 27 meV per atom above another structure of this formula, one from the Materials Project in space group C2/m too but with its atoms arranged differently.", "The search for the ground state also went on from the structure and moments of another calculation of this crystal, which had ended lower than its usual starts, and whose times aren't counted here. That calculation began from its own structure, in space group C2/m, which may have been a measured one."]}, "run_times": {"this_property": ["Our DFT code, r²SCAN single point with density of states (14 atoms, 11×11×11 k-mesh, 21×21×21 k-mesh for the density of states, spin-polarised): 9.8 min on 16 vCPUs (Intel Xeon)."]}}